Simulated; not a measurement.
{"formula": "Cs2Ti2O5", "space_group": "C2/m", "property": "electric field gradients and quadrupole couplings", "method": {"name": "r²SCAN", "program": "dft", "known_error": "In our tests on 74 crystals, 83 quadrupole couplings of various elements lay typically 10% from the measured ones, and within 25% four times in five, though small ones can be far off."}, "notes": ["The gradients are for atoms at rest. Vzz is the tensor's principal value of largest size. A coupling is the size of eQVzz/h, for the isotope's tabulated quadrupole moment Q (Stone, IAEA, INDC(NDS)-0833, 2021). A site's number counts its element's sites in the structure's order.", "The remaining notes are on the crystal's structure and ground state.", "In a wide-gap oxide of Ti, V, Nb, Ta, Mo or W, the gap in r²SCAN is typically 0 to 15% below the measured edge of absorption, by our tests."], "caution": "Some of these results are doubtful; see the notes after them.", "structure": {"cell": {"a": 11.406, "b": 3.847, "c": 7.511, "beta": 101.28}, "sites": [["Cs", "4i", 0.3958, 0, 0.6508], ["Ti", "4i", 0.1466, 0, 0.9183], ["O", "2a", 0, 0, 0], ["O", "4i", 0.1189, 0, 0.6854], ["O", "4i", 0.3216, 0, 0.019]], "relaxed_in": "r²SCAN", "starting_structure": "a calculated one, made by putting other elements into a structure from the Materials Project or the Crystallography Open Database and relaxing it with the learned potential PET-OMat"}, "values": {"sites": {"Cs": {"Vzz_1e21_V_per_m2": -8.98, "asymmetry": 0.93, "isotope": "133Cs", "quadrupole_coupling_size_MHz": 0.745, "highest_NQR_line_MHz": 0.145}, "Ti": {"Vzz_1e21_V_per_m2": -1.8, "asymmetry": 0.49, "Vzz_axis": "towards a neighbouring O", "isotope": "49Ti", "quadrupole_coupling_size_MHz": 10.7, "highest_NQR_line_MHz": 2.24}, "O1": {"Vzz_1e21_V_per_m2": 1.71, "asymmetry": 0.48, "isotope": "17O", "quadrupole_coupling_size_MHz": 1.06, "highest_NQR_line_MHz": 0.305}, "O2": {"Vzz_1e21_V_per_m2": -0.7, "asymmetry": 0.23, "isotope": "17O", "quadrupole_coupling_size_MHz": 0.433, "highest_NQR_line_MHz": 0.129}, "O3": {"Vzz_1e21_V_per_m2": 1.84, "asymmetry": 0.81, "isotope": "17O", "quadrupole_coupling_size_MHz": 1.14, "highest_NQR_line_MHz": 0.311}}}, "ground_state": {"method": "r²SCAN", "program": "dft", "energy_above_hull_meV_per_atom": 0, "magnetic_order": "none"}, "notes_on_the_results": {"notes": ["Where the asymmetry is near 1, Vzz's sign and axis say little."]}, "run_times": {"this_property": ["r²SCAN single point with electric field gradients (9 atoms, 240 k-points): 18 s on 4 vCPUs (Intel Xeon)."]}}